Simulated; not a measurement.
{"formula": "CaRh2Zn4", "space_group": "P4_2/mnm", "property": "orbital make-up of the electronic states", "method": {"name": "r²SCAN, with Löwdin's projections of the states", "program": "our DFT code", "known_error": "In our tests on 61 crystals, our DFT code and VASP agreed within 0.05 eV on a centre and 1 point on a share nine times in ten, but another choice of orbitals often changes a share by 10 to 60% of itself, and typically moves a centre by 0.1 eV, or by 0.3 for an early metal's d and 0.7 for a metal's p."}, "notes": ["Our DFT code projects the states on free atoms' orbitals, made orthogonal by Löwdin's method, and our own script averages over energy, so counts and shares are approximate.", "A shell's centre is the mean energy of the middle 80% of its filled states, over all its element's atoms, and its marks are the means around their 10% and 90% points. Its count includes its share of the bonds, so a formally empty shell has one too.", "In our tests against measurement (in arXiv:1505.05245 and arXiv:2007.11150), r²SCAN put the d states of Zn and Cd 1.6 to 3.2 eV too high.", "Energies are from the Fermi level, and states are counted down to −12 eV, or −17 for Zn 3d. A shell may have gaps between its marks, so its centre is a mean and needn't be a level. Weight in a distant band can pull a mark far out, and the centre too.", "Densities of states are of both spins, and are converged to about 5%, except beside narrow peaks and in dips. Those at the Fermi level are averaged over about 0.1 eV, so beside a steep edge they take in its tail.", "The empty d shell of Ca is projected on for the shares, and not for the counts.", "The d shell of Ca is wide enough to take in part of the neighbours' states, so its weight at the Fermi level can be too high."], "caution": "Some of these results are doubtful; see the notes after them.", "structure": {"cell": {"a": 7.514, "c": 4.08}, "sites": [["Ca", "2a", 0, 0, 0], ["Rh", "4f", 0.2751, 0.2751, 0], ["Zn", "8i", 0.1502, 0.592, 0]], "relaxed_in": "r²SCAN", "starting_structure": "a calculated one from the Alexandria database"}, "values": {"filled_shells": {"Rh 4d": {"electrons_per_atom": 9.0, "centre_eV": -1.98, "lower_mark_eV": -4.0, "upper_mark_eV": -1.0}, "Zn 3d": {"electrons_per_atom": 10.0, "centre_eV": -7.29, "lower_mark_eV": -7.8, "upper_mark_eV": -6.8}}, "states_at_the_fermi_level_per_eV_per_atom": 0.38, "mean_states_per_eV_per_atom_in_ranges_from_the_fermi_level": {"−1.5 to 0 eV": 0.72, "−0.3 to 0 eV": 0.36, "0 to 0.3 eV": 0.38, "0 to 1.5 eV": 0.34}, "shares_at_the_fermi_level_percent": {"Rh 4d": 32, "Ca 3d": 9, "Zn 3d": 2, "the rest": 57}, "states_at_the_fermi_level_per_eV_per_atom_of_its_element": {"Ca 3d": 0.25, "Rh 4d": 0.42, "Zn 3d": 0.012}}, "ground_state": {"method": "r²SCAN", "program": "our DFT code", "energy_above_hull_meV_per_atom": 89, "magnetic_order": "none"}, "notes_on_the_results": {"notes": ["Within 1.5 eV of the Fermi level the density of states, per eV and atom and averaged over about 0.1 eV, is highest (2.26) at the lower end of that range. Within 1.5 eV of the Fermi level it is lowest (0.29) at +0.65 eV.", "The rest of the states lies in shells that aren't named, such as most elements' outer s, or in no orbital, as between the atoms. At the Fermi level it is so large that the named shells are a poor description. Most metals' empty p shells aren't projected on, so their neighbours' counts and shares take in part of that weight."]}, "run_times": {"this_property": ["Our DFT code, r²SCAN single point with density of states, 2 runs (14 atoms, 225 k-points, 1,296-point k-mesh for the density of states): 21 to 40 s each on 16 vCPUs.", "Of these, the runs added for the analysis of the shells (methods run: r²SCAN) used 11 vCPU-minutes.", "Of these, the runs added for the analysis of the Fermi level (methods run: r²SCAN) used 5.6 vCPU-minutes.", "A calculation may also rest on runs that weren't added for it."]}}